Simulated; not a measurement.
{"formula": "Cr2N", "space_group": "P-31m", "property": "magnetic order and moments", "units": {"net spin moment": "μB per formula unit", "spin moment of Cr": "μB"}, "notes": ["An atom's calculated moment is the spin within a sphere whose radius is about 0.4 of its shortest bond. That isn't what is measured: in an ionic crystal it leaves out part of the ion's spin, a tenth in one test. So no difference from a measured moment is worked out.", "The measured volume is a single paper's, mostly at room temperature, and other papers' can differ from it by 1 or 2%.", "A ground state's magnetic order is among collinear orders.", "A ground state's net spin moment is of the spins alone.", "A ground state's spin moment of Cr is of the spin within an atomic sphere.", "A hybrid's magnetic order is among a few collinear orders from r²SCAN's search.", "The starting structure is a measured one from the Crystallography Open Database, with 9 atoms in the primitive cell.", "The ground states with a U are in PBE+U (U = 2.8 eV on Cr).", "Each ground state has the lowest of a few collinear magnetic orders, which needn't be the real crystal's.", "A method without structure_from relaxed the crystal itself. Its time sums all of its runs on this crystal, with any search of magnetic orders. A method with structure_from starts from that ground state, whose runs its time leaves out, and so does one with relaxed_again_from, which then relaxes the crystal by its own method. Runs on elements and free atoms, which many crystals share, are mostly left out too. Machines differ, so like runs' times can differ severalfold. K-points are counted before symmetry."], "calculated": {"the local density approximation": [{"method": "LDA", "program": "our DFT code", "values": {"magnetic order": "none", "net spin moment": 0.0, "spin moment of Cr": 0.0}, "volume_above_measured_percent": -8.5, "vCPU_hours": 0.69, "longest_run": "Our DFT code, LDA single point (9 atoms, 392 k-points, spin-polarised, light settings): 54 s on 4 vCPUs (Intel Xeon)"}], "GGAs": [{"method": "AM05", "program": "VASP 6.6.1", "values": {"magnetic order": "none", "net spin moment": 0.0, "spin moment of Cr": 0.0}, "volume_above_measured_percent": -6.7}, {"method": "BLYP", "program": "our DFT code", "qualified_as": {"net spin moment": "in its own antiferromagnetic order"}, "values": {"magnetic order": "antiferromagnetic", "net spin moment": 0.0, "spin moment of Cr": 1.23}, "volume_above_measured_percent": 3.0, "vCPU_hours": 2.6, "longest_run": "Our DFT code, BLYP single point (9 atoms, 8×8×8 k-mesh, spin-polarised, light settings): 2.9 min on 4 vCPUs (Intel Xeon)"}, {"method": "PBE", "program": "VASP 6.6.1", "qualified_as": {"net spin moment": "in its own antiferromagnetic order"}, "values": {"magnetic order": "antiferromagnetic", "net spin moment": 0.0, "spin moment of Cr": 0.9}, "volume_above_measured_percent": -1.8}, {"method": "PBE", "program": "our DFT code", "qualified_as": {"net spin moment": "in its own antiferromagnetic order"}, "values": {"magnetic order": "antiferromagnetic", "net spin moment": 0.0, "spin moment of Cr": 0.91}, "volume_above_measured_percent": -1.9, "vCPU_hours": 2.5, "longest_run": "Our DFT code, PBE single point (9 atoms, 8×8×8 k-mesh, spin-polarised, light settings): 98 s on 4 vCPUs (AMD EPYC)"}, {"method": "PBEsol", "program": "our DFT code", "values": {"magnetic order": "none", "net spin moment": 0.0, "spin moment of Cr": 0.0}, "volume_above_measured_percent": -6.3, "vCPU_hours": 1.3, "longest_run": "Our DFT code, PBEsol single point (9 atoms, 392 k-points, spin-polarised, light settings): 3.6 min on 4 vCPUs (AMD EPYC)"}, {"method": "PBEsol", "program": "VASP 6.6.1", "values": {"magnetic order": "none", "net spin moment": 0.0, "spin moment of Cr": 0.0}, "volume_above_measured_percent": -6.2}, {"method": "revPBE", "program": "our DFT code", "qualified_as": {"net spin moment": "in its own antiferromagnetic order"}, "values": {"magnetic order": "antiferromagnetic", "net spin moment": 0.0, "spin moment of Cr": 1.23}, "volume_above_measured_percent": 0.7, "vCPU_hours": 3.1, "longest_run": "Our DFT code, revPBE single point (9 atoms, 8×8×8 k-mesh, spin-polarised, light settings): 4.8 min on 4 vCPUs (Intel Xeon)"}, {"method": "RPBE", "program": "our DFT code", "qualified_as": {"net spin moment": "in its own antiferromagnetic order"}, "values": {"magnetic order": "antiferromagnetic", "net spin moment": 0.0, "spin moment of Cr": 1.31}, "volume_above_measured_percent": 1.6, "vCPU_hours": 3.2, "longest_run": "Our DFT code, RPBE single point (9 atoms, 8×8×8 k-mesh, spin-polarised, light settings): 5.0 min on 4 vCPUs (Intel Xeon)"}], "GGAs with dispersion forces": [{"method": "BEEF-vdW", "program": "VASP 6.6.1", "qualified_as": {"net spin moment": "in its own antiferromagnetic order"}, "values": {"magnetic order": "antiferromagnetic", "net spin moment": 0.0, "spin moment of Cr": 1.35}, "volume_above_measured_percent": 0.6}, {"method": "optB86b-vdW", "program": "VASP 6.6.1", "values": {"magnetic order": "none", "net spin moment": 0.0, "spin moment of Cr": 0.0}, "volume_above_measured_percent": -4.6}, {"method": "optB88-vdW", "program": "VASP 6.6.1", "qualified_as": {"net spin moment": "in its own antiferromagnetic order"}, "values": {"magnetic order": "antiferromagnetic", "net spin moment": 0.0, "spin moment of Cr": 0.91}, "volume_above_measured_percent": -1.9}, {"method": "PBE+D3", "program": "our DFT code", "qualified_as": {"magnetic order": "undecided", "net spin moment": "in its own antiferromagnetic order"}, "values": {"magnetic order": "antiferromagnetic", "net spin moment": 0.0, "spin moment of Cr": 0.46}, "volume_above_measured_percent": -5.1, "vCPU_hours": 2.6, "longest_run": "Our DFT code, PBE+D3 single point (9 atoms, 8×8×8 k-mesh, spin-polarised, light settings): 1.9 min on 4 vCPUs (Intel Xeon)"}, {"method": "rev-vdW-DF2", "program": "VASP 6.6.1", "values": {"magnetic order": "none", "net spin moment": 0.0, "spin moment of Cr": 0.0}, "volume_above_measured_percent": -4.5}, {"method": "revPBE+D3", "program": "our DFT code", "qualified_as": {"magnetic order": "undecided", "net spin moment": "in its own antiferromagnetic order"}, "values": {"magnetic order": "antiferromagnetic", "net spin moment": 0.0, "spin moment of Cr": 0.71}, "volume_above_measured_percent": -5.5, "vCPU_hours": 2.4, "longest_run": "Our DFT code, revPBE+D3 single point (9 atoms, 8×8×8 k-mesh, spin-polarised, light settings): 1.8 min on 4 vCPUs (AMD EPYC)"}, {"method": "rVV10", "program": "VASP 6.6.1", "qualified_as": {"net spin moment": "in its own antiferromagnetic order"}, "values": {"magnetic order": "antiferromagnetic", "net spin moment": 0.0, "spin moment of Cr": 0.91}, "volume_above_measured_percent": 0.2}, {"method": "vdW-DF-cx", "program": "VASP 6.6.1", "values": {"magnetic order": "none", "net spin moment": 0.0, "spin moment of Cr": 0.0}, "volume_above_measured_percent": -5.6}, {"method": "vdW-DF2", "program": "VASP 6.6.1", "qualified_as": {"net spin moment": "in its own antiferromagnetic order"}, "values": {"magnetic order": "antiferromagnetic", "net spin moment": 0.0, "spin moment of Cr": 1.34}, "volume_above_measured_percent": 6.2}, {"method": "vdW-DF3-opt2", "program": "VASP 6.6.1", "values": {"magnetic order": "none", "net spin moment": 0.0, "spin moment of Cr": 0.0}, "volume_above_measured_percent": -4.8}], "meta-GGAs": [{"method": "LAK", "program": "VASP 6.6.1", "qualified_as": {"net spin moment": "in its own antiferromagnetic order"}, "values": {"magnetic order": "antiferromagnetic", "net spin moment": 0.0, "spin moment of Cr": 2.25}, "volume_above_measured_percent": 8.9}, {"method": "MS2", "program": "VASP 6.6.1", "qualified_as": {"net spin moment": "in its own antiferromagnetic order"}, "notes": ["In our tests on magnetic metals, MS2's runs in VASP on one structure settled in states up to 0.17 eV per atom apart."], "values": {"magnetic order": "antiferromagnetic", "net spin moment": 0.0, "spin moment of Cr": 1.63}, "volume_above_measured_percent": 0.4}, {"method": "revTPSS", "program": "VASP 6.6.1", "qualified_as": {"net spin moment": "in its own antiferromagnetic order"}, "values": {"magnetic order": "antiferromagnetic", "net spin moment": 0.0, "spin moment of Cr": 1.19}, "volume_above_measured_percent": -2.6}, {"method": "r²SCAN", "program": "our DFT code", "qualified_as": {"net spin moment": "in its own antiferromagnetic order"}, "notes": ["In our tests r²SCAN made most magnetic metals' net moments too large, a few by over half. A weak moment can be several times too large, and even a large one may not be real."], "values": {"magnetic order": "antiferromagnetic", "net spin moment": 0.0, "spin moment of Cr": 1.99}, "volume_above_measured_percent": 3.0, "vCPU_hours": 3.3, "longest_run": "Our DFT code, r²SCAN single point (9 atoms, 8×8×8 k-mesh, spin-polarised, light settings): 1.9 min on 4 vCPUs (Intel Xeon)"}, {"method": "r²SCAN", "program": "VASP 6.6.1", "qualified_as": {"net spin moment": "in its own antiferromagnetic order"}, "notes": ["In our tests r²SCAN made most magnetic metals' net moments too large, a few by over half. A weak moment can be several times too large, and even a large one may not be real."], "values": {"magnetic order": "antiferromagnetic", "net spin moment": 0.0, "spin moment of Cr": 2.0}, "volume_above_measured_percent": 3.2}, {"method": "r²SCAN", "program": "ABINIT 10.8.3", "qualified_as": {"net spin moment": "in its own antiferromagnetic order"}, "notes": ["In our tests r²SCAN made most magnetic metals' net moments too large, a few by over half. A weak moment can be several times too large, and even a large one may not be real."], "values": {"magnetic order": "antiferromagnetic", "net spin moment": 0.0, "spin moment of Cr": 2.0}, "volume_above_measured_percent": 3.2}, {"method": "r²SCAN+D3", "program": "our DFT code", "qualified_as": {"net spin moment": "in its own antiferromagnetic order"}, "notes": ["In our tests, without D3, r²SCAN made most magnetic metals' net moments too large, a few by over half. A weak moment can be several times too large, and even a large one may not be real."], "values": {"magnetic order": "antiferromagnetic", "net spin moment": 0.0, "spin moment of Cr": 1.93}, "volume_above_measured_percent": 1.5, "vCPU_hours": 4.2, "longest_run": "Our DFT code, r²SCAN+D3 single point (9 atoms, 8×8×8 k-mesh, spin-polarised, light settings): 3.6 min on 16 vCPUs (Intel Xeon)"}, {"method": "r²SCAN+D4", "program": "our DFT code", "qualified_as": {"net spin moment": "in its own antiferromagnetic order"}, "notes": ["In our tests, without D4, r²SCAN made most magnetic metals' net moments too large, a few by over half. A weak moment can be several times too large, and even a large one may not be real."], "values": {"magnetic order": "antiferromagnetic", "net spin moment": 0.0, "spin moment of Cr": 1.95}, "volume_above_measured_percent": 1.8, "vCPU_hours": 3.8, "longest_run": "Our DFT code, r²SCAN+D4 single point (9 atoms, 8×8×8 k-mesh, spin-polarised, light settings): 4.5 min on 16 vCPUs (Intel Xeon)"}, {"method": "r²SCAN+rVV10", "program": "our DFT code", "qualified_as": {"net spin moment": "in its own antiferromagnetic order"}, "notes": ["In our tests, without rVV10, r²SCAN made most magnetic metals' net moments too large, a few by over half. A weak moment can be several times too large, and even a large one may not be real."], "values": {"magnetic order": "antiferromagnetic", "net spin moment": 0.0, "spin moment of Cr": 1.94}, "volume_above_measured_percent": 1.9, "vCPU_hours": 3.7, "longest_run": "Our DFT code, r²SCAN+rVV10 single point (9 atoms, 8×8×8 k-mesh, spin-polarised, light settings): 3.0 min on 16 vCPUs (Intel Xeon)"}, {"method": "r²SCAN-L", "program": "VASP 6.6.1", "qualified_as": {"net spin moment": "in its own antiferromagnetic order"}, "values": {"magnetic order": "antiferromagnetic", "net spin moment": 0.0, "spin moment of Cr": 1.57}, "volume_above_measured_percent": 1.2}, {"method": "SCAN", "program": "VASP 6.6.1", "qualified_as": {"net spin moment": "in its own antiferromagnetic order"}, "values": {"magnetic order": "antiferromagnetic", "net spin moment": 0.0, "spin moment of Cr": 1.91}, "volume_above_measured_percent": 1.6}], "functionals with a Hubbard U": [{"method": "PBE+U", "program": "our DFT code", "qualified_as": {"net spin moment": "in its own antiferromagnetic order"}, "values": {"magnetic order": "antiferromagnetic", "net spin moment": 0.0, "spin moment of Cr": 2.94}, "volume_above_measured_percent": 22.5, "vCPU_hours": 6.8, "longest_run": "Our DFT code, PBE+U search for the lowest filling of the orbitals (9 atoms, 36 k-points, spin-polarised, light settings): 3.3 min on 4 vCPUs (Intel Xeon)"}], "hybrid functionals": [{"method": "B3LYP", "program": "our DFT code", "qualified_as": {"net spin moment": "in its own antiferromagnetic order"}, "values": {"magnetic order": "antiferromagnetic", "net spin moment": 0.0, "spin moment of Cr": 2.48}, "volume_above_measured_percent": 10.8, "vCPU_hours": 113, "longest_run": "Our DFT code, B3LYP relaxation (18 atoms, 96 k-points, spin-polarised, 11 steps): 95 min on 16 vCPUs (AMD EPYC)"}, {"method": "HSE06", "program": "our DFT code", "values": {"magnetic order": "ferrimagnetic", "net spin moment": 0.21, "spin moment of Cr": 2.7}, "volume_above_measured_percent": 11.1, "vCPU_hours": 59, "longest_run": "Our DFT code, HSE06 relaxation (18 atoms, 96 k-points, spin-polarised, 11 steps): 68 min on 16 vCPUs (AMD EPYC)"}, {"method": "HSE06+D3", "program": "our DFT code", "qualified_as": {"net spin moment": "in its own antiferromagnetic order"}, "values": {"magnetic order": "antiferromagnetic", "net spin moment": 0.0, "spin moment of Cr": 2.5}, "volume_above_measured_percent": 6.1, "vCPU_hours": 71, "longest_run": "Our DFT code, HSE06+D3 relaxation (18 atoms, 96 k-points, spin-polarised, 9 steps): 90 min on 16 vCPUs (Intel Xeon)"}, {"method": "HSEsol", "program": "our DFT code", "values": {"magnetic order": "ferrimagnetic", "net spin moment": 0.11, "spin moment of Cr": 2.42}, "volume_above_measured_percent": 4.9, "vCPU_hours": 61, "longest_run": "Our DFT code, HSEsol relaxation (18 atoms, 96 k-points, spin-polarised, 16 steps): 79 min on 16 vCPUs (AMD EPYC)"}, {"method": "PBE0", "program": "our DFT code", "qualified_as": {"magnetic order": "its energy against the other sort of order wasn't established", "net spin moment": "in its own antiferromagnetic order"}, "values": {"magnetic order": "antiferromagnetic", "net spin moment": 0.0, "spin moment of Cr": 2.55}, "volume_above_measured_percent": 10.1, "vCPU_hours": 145, "longest_run": "Our DFT code, PBE0 relaxation, unfinished (18 atoms, 96 k-points, spin-polarised): 5.0 h on 16 vCPUs (AMD EPYC)"}, {"method": "r²SCAN0", "program": "our DFT code", "qualified_as": {"magnetic order": "its energy against the other sort of order wasn't established", "net spin moment": "in its own antiferromagnetic order"}, "values": {"magnetic order": "antiferromagnetic", "net spin moment": 0.0, "spin moment of Cr": 2.76}, "volume_above_measured_percent": 13.3, "vCPU_hours": 85, "longest_run": "Our DFT code, r²SCAN0 relaxation (18 atoms, 96 k-points, spin-polarised, 7 steps): 72 min on 16 vCPUs (AMD EPYC)"}, {"method": "r²SCANh", "program": "our DFT code", "values": {"magnetic order": "ferrimagnetic", "net spin moment": 0.16, "spin moment of Cr": 2.57}, "volume_above_measured_percent": 9.2, "vCPU_hours": 165, "longest_run": "Our DFT code, r²SCANh relaxation (18 atoms, 96 k-points, spin-polarised, 14 steps): 4.9 h on 16 vCPUs (AMD EPYC)"}]}, "without_a_value": [{"methods": ["OFR2 in VASP"], "why": "It gave no result. The electrons settled in another state when the bands were calculated."}], "notes_on_the_results": {"notes_on_several_methods": [{"methods": ["B3LYP", "HSE06+D3", "HSEsol", "PBE0"], "note": "Its relaxed structure has space group C2/m."}]}}